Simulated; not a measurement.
{"formula": "Mn2Ga2Sn", "space_group": "C2/m", "property": "magnetocrystalline anisotropy and orbital moments", "method": {"name": "r²SCAN with spin–orbit coupling, in the projected form, by second variation, summed by tetrahedra", "program": "dft", "known_error": "On 20 ferromagnetic metals in our tests, given their measured structures and orders, it had the measured easy direction for 16 and the anisotropy constant within a factor of two for 10, but another order can reverse its sign. r²SCAN has no unique form for spins that can tilt. On 60 random magnets with small cells, in the DFT code but with smearing, older PAW data and coarser k-meshes, the spin–orbit part in its multicollinear form, which we trust less, differed from the projected form's by a median of 21%, and had the other sign for 6. In the projected form, second variation came within 10% of self-consistent runs for 56 of the 58 of those that had both."}, "notes": ["These values belong to the calculated collinear order, which may well not be the real one, and another order would have others.", "The remaining notes are on the crystal's structure and ground state.", "r²SCAN puts grey tin, the reference for Sn, about 0.1 eV per atom too far below white tin, the metal (against the real difference in Mehl et al., arXiv:2010.07168). So a metal's formation energy can be about 0.1 eV too high for each Sn atom, as our fit to measured intermetallics also finds, with a wide scatter. That changes its energy above the hull only where elemental Sn is a competing phase.", "A non-collinear magnetic order, of which none was calculated, may be lower.", "r²SCAN can give a metal moments that are too large, or that the real one lacks, and can choose the wrong order.", "r²SCAN's large moments on Mn made several metals' volumes over 5% too large in our tests."], "caution": "Some of these results are doubtful; see the notes after them.", "values": {"anisotropy_constant_MJ_per_m3": 0.26, "anisotropy_energy_meV_per_magnetic_atom": 0.073, "easy_axis": "[0.07 0 1]", "hard_axis": "[1 0 −0.06]", "direction_is_clear_of_the_k_point_error": true, "orbital_moments_μB": {"spins along [0.07 0 1]": {"Mn": 0.023}, "spins along b": {"Mn": 0.014}}}, "structure": {"cell": {"a": 8.183, "b": 4.295, "c": 5.103, "beta": 94.6}, "sites": [["Mn", "4i", 0.3304, 0, 0.1343], ["Ga", "4i", 0.3359, 0, 0.6298], ["Sn", "2a", 0, 0, 0]], "relaxed_in": "r²SCAN", "starting_structure": "a guess, made by putting other elements into a known structure and scaling its cell"}, "ground_state": {"method": "r²SCAN", "program": "dft", "energy_above_hull_meV_per_atom": 168, "magnetic_order": "antiferromagnetic"}, "notes_on_the_results": {"notes": ["In the calculated order, spins are parallel out to 2.82 Å, and opposed in all of the Mn–Mn pairs at 3.19 Å and in none at 4.30 Å. The real crystal's pattern can be another.", "Spin–orbit coupling is added to the collinear state by second variation. In r²SCAN the spin moments within atomic spheres are Mn ±3.37 μB.", "The easiest direction is [0.07 0 1]. Spins along b cost 0.073 meV per magnetic atom more, and along [1 0 −0.06], the hardest, 0.312. The barrier between the first two is K = 0.263 MJ/m³, to within about 0.016 from the k-points and how they are summed.", "In meV per magnetic atom, the energy along b less that along [0.07 0 1] is made of +0.123 from spin–orbit coupling in second variation with smearing, −0.001 from removing the smearing and −0.048 from the dipolar fields between the atoms (without a sample's shape). Half the change in each element's spin–orbit energy is Mn +0.073, Ga +0.053, Sn +0.001. That splits what two elements cause together equally between them, and would add up to the first part if second order were exact.", "Orbital moments are means over a site's atoms, projected on orthogonalised (Löwdin) atomic orbitals, in second variation, and positive where parallel to the atom's spin.", "The dipolar part is summed over the spin density of the run without spin–orbit coupling. It leaves out each atom's field on itself, taking an atom to be all the points that lie nearest to it. With touching spheres as the atoms, it would be −0.049 meV per magnetic atom, in place of −0.048.", "In its projected form, r²SCAN sees the spin density only along the direction that is being tested, so a tilt of the spins away from that direction has no exchange field.", "The finest k-mesh has 1,920 points. The directions' energies are summed on it by tetrahedra, which have no smearing but converge more slowly with the k-mesh. The density, the spin and orbital moments and the elements' shares have a Gaussian smearing of 0.1 eV. The PAW data and the cutoff, of 528 eV, are the defaults of the DFT code.", "The anisotropy is for 0 K, and includes the dipolar energy. We haven't tested the orbital moments against measurements. The anisotropy belongs to the distorted crystal, and can be quite different in space group P-3m1, with which the relaxation began.", "The remaining notes are on the crystal's structure and ground state.", "The crystal's relaxation began in space group P-3m1 with 5 atoms in the primitive cell, and didn't keep that symmetry.", "Against the structure on which the magnetic orders were first compared, the lowest one's relaxation strains the crystal by up to 8.1% and shifts atoms by up to 0.04 Å."]}, "run_times": {"this_property": ["r²SCAN single point (10 atoms, 240 k-points, spin-polarised): 29 s on 8 vCPUs (Intel Xeon).", "NumPy and SciPy, dipolar sum over the spin density: 5 s on 8 vCPUs (Intel Xeon).", "r²SCAN single point with force-theorem magnetic anisotropy, continued from the converged state (10 atoms, 240 k-points, 1,920-point k-mesh for the non-self-consistent bands, spin-polarised): 8.2 min on 8 vCPUs (Intel Xeon).", "Together these used 70 vCPU-minutes."]}}